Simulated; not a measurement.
{"formula": "PdPt2", "space_group": "I4/mmm", "property": "plasma frequency and Fermi velocity", "method": {"name": "r²SCAN", "program": "The DFT code and BoltzTraP2 26.3.1", "known_error": "In our tests on 28 metals, its plasma frequencies missed the measured ones by 13% in the median and were mostly too high, most of all in the magnets Fe and FeSn, at 1.7 and 2.6 times the measured."}, "notes": ["BoltzTraP2 interpolated the bands from 2669 irreducible k-points. The sums over the Fermi surface are at 300 K, without spin–orbit coupling. The plasma frequency is Drude's, unscreened. All electrons are taken to have one mean free path λ, which isn't calculated. Correlations that make electrons heavier are left out.", "These are the figures of the magnetic order that is given, and can change much with that order.", "The remaining notes are on the crystal's structure and ground state.", "Another structure of this formula, one from our own calculations in space group P-1, lies 12 meV per atom below the crystal."], "caution": "The crystal's structure or ground state is in some doubt; see the notes after the results.", "structure": {"cell": {"a": 2.773, "c": 11.834}, "sites": [["Pd", "2a", 0, 0, 0], ["Pt", "4e", 0, 0, 0.3337]], "relaxed_in": "r²SCAN", "starting_structure": "a calculated one from the Alexandria database"}, "values": {"plasma_frequency_eV": 7.54, "rms_fermi_velocity_1e5_m_per_s": 4.58, "resistivity_times_mean_free_path_1e-16_ohm_m2": 4.8, "lowest_plasma_frequency_eV": 7.41, "highest_plasma_frequency_eV": 7.61, "resistivity_times_mean_free_path_along_best_axis_1e-16_ohm_m2": 4.71, "resistivity_times_mean_free_path_along_worst_axis_1e-16_ohm_m2": 4.97, "spin_polarisation_of_current_percent": -8}, "ground_state": {"method": "r²SCAN", "program": "dft", "energy_above_hull_meV_per_atom": 14, "magnetic_order": "ferromagnetic"}, "notes_on_the_results": {"notes": ["The plasma frequency is 7.61 eV in the ab plane and 7.41 along c, with a root mean square of 7.54.", "The resistivity times λ is 4.71 × 10⁻¹⁶ Ω m² in the ab plane and 4.97 along c, with a harmonic mean of 4.80.", "The mean plasma frequency is 5.11 eV for the majority spin and 5.55 eV for the minority spin, which add in squares. In these sums the two spins have 0.53 and 1.04 states per eV and atom, with root-mean-square velocities of 5.34 and 4.14 × 10⁵ m/s. With one relaxation time, the current's spin polarisation is 8%, in favour of the minority spin.", "The remaining notes are on the crystal's structure and ground state.", "DFT often gives a metal weak moments that the real one lacks, so this one's may not be real.", "The moments vanish in a run with spin–orbit coupling, so the magnetic order that is given may exist only without it."]}, "run_times": {"this_property": ["r²SCAN single point with band energies, 5 runs (3 atoms, 4,608 k-points, spin-polarised): from 22 s (bands at 320 k-points) to 28 s (bands at 387 k-points) on 4 vCPUs (AMD EPYC), summing to 2.0 min.", "r²SCAN single point with band energies, 4 runs (3 atoms, 4,608 k-points, spin-polarised): from 9 s (bands at 890 k-points) to 12 s (bands at 889 k-points) on 16 vCPUs (AMD EPYC), summing to 45 s.", "BoltzTraP2, band interpolation and Boltzmann transport, 4 runs (3 atoms, 16 bands): from 28 s (157 irreducible k-points) to 75 s (2,669 irreducible k-points) on 4 vCPUs (Intel Xeon), summing to 2.8 min.", "Together these used 31 vCPU-minutes."]}}